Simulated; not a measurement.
{"formula": "C10H9ClN2O6", "space_group": "P-1", "property": "spin–orbit splittings at the band edges", "method": {"name": "r²SCAN with spin–orbit coupling", "program": "dft", "known_error": "In our tests on 11 semiconductors with no atom heavier than tellurium, r²SCAN's split-off energies were typically 5% under the measured ones (in Carrier and Wei, arXiv:cond-mat/0403409), while its gaps are usually too narrow, and its spin splittings have had only one test against measurement (Sakano et al., arXiv:1205.3005)."}, "notes": ["The bands, and so the gap, were made self-consistent with spin–orbit coupling, with no atom moved.", "The crystal has an inversion, which with time reversal keeps every level twofold, so no band's spins are split.", "Coordinates of k are in the reciprocal axes of the conventional cell.", "The remaining notes are on the crystal's structure and ground state.", "In a crystal of molecules, the gap in r²SCAN+rVV10 was typically 35 to 45% narrower than by G₀W₀ in our tests."], "values": {"r²SCAN_gap_without_the_coupling_eV": 2.97, "r²SCAN_gap_with_the_coupling_eV": 2.97, "valence_top_at": "zone-boundary point k = (0.5, −0.5, 0)", "conduction_bottom_at": "near k = (0.08, 0.21, 0.17)", "valence_spin_splitting_meV": 0, "valence_spin_splitting_coefficient_α_eV_Å": 0, "conduction_spin_splitting_meV": 0, "conduction_spin_splitting_coefficient_α_eV_Å": 0}, "structure": {"cell": {"a": 4.543, "b": 10.67, "c": 12.772, "alpha": 68.53, "beta": 87.44, "gamma": 90.54}, "sites": [["C", "2i", 0.0464, 0.1692, 0.1374], ["C", "2i", 0.0419, 0.0256, 0.6979], ["C", "2i", 0.1054, 0.0338, 0.1971], ["C", "2i", 0.155, 0.761, 0.8217], ["C", "2i", 0.1571, 0.5657, 0.1973], ["C", "2i", 0.2254, 0.4474, 0.3012], ["C", "2i", 0.2468, 0.9601, 0.6553], ["C", "2i", 0.3074, 0.8269, 0.7188], ["C", "2i", 0.3562, 0.4869, 0.3915], ["C", "2i", 0.4616, 0.2404, 0.3267], ["H", "2i", -0.0172, 0.6233, 0.2184], ["H", "2i", 0.0326, 0.3805, 0.3353], ["H", "2i", 0.0837, 0.5321, 0.1315], ["H", "2i", 0.1948, 0.6565, 0.871], ["H", "2i", 0.1957, 0.5429, 0.4218], ["H", "2i", 0.352, 0.6316, 0.1648], ["H", "2i", 0.3572, 0.0124, 0.5736], ["H", "2i", 0.4156, 0.3986, 0.4624], ["H", "2i", 0.4487, 0.4479, 0.6428], ["O", "2i", 0.139, 0.2522, 0.6428], ["O", "2i", 0.2368, 0.1893, 0.9612], ["O", "2i", 0.2191, 0.8132, 0.4342], ["O", "2i", 0.2825, 0.3601, 0.0139], ["O", "2i", 0.3068, 0.1804, 0.4105], ["O", "2i", 0.4449, 0.3699, 0.2636], ["N", "2i", 0.0188, 0.8332, 0.3704], ["N", "2i", 0.2013, 0.2448, 0.029], ["Cl", "2i", 0.3503, 0.9431, 0.1507]], "relaxed_in": "r²SCAN+rVV10", "starting_structure": "a measured one from the Crystallography Open Database"}, "ground_state": {"method": "r²SCAN+rVV10", "program": "dft", "energy_above_hull_meV_per_atom": 486, "magnetic_order": "none"}, "notes_on_the_results": {"notes": ["Without the coupling, neither edge is a threefold level that lies clear of the other bands, so no split-off energy is given."]}, "run_times": {"this_property": ["r²SCAN single point, 2 runs (56 atoms): 13 s (20 k-points) and 35 s (72 k-points) on 16 vCPUs (Intel Xeon).", "r²SCAN single point with band energies, 2 runs (56 atoms, 20 k-points): 40 s (bands at 79 k-points) and 44 s (bands at 60 k-points) on 16 vCPUs (Intel Xeon).", "r²SCAN+SOC single point with band energies (56 atoms, 20 k-points, with a search for the band edges over many further k-points): 32 s on 16 vCPUs (Intel Xeon).", "Together these used 44 vCPU-minutes."]}}